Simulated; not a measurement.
{"formula": "Ag2Te4O11", "space_group": "P-1", "property": "band gap under pressure", "method": {"name": "r²SCAN, from cells of slightly less and more volume with the shape and atoms relaxed, at 0 K", "program": "dft", "known_error": "In our tests of r²SCAN on nine mostly stiff crystals without moments, the gap's dE/d ln V was on average 1.0 eV from the measured one and its dE/dP 7 meV per GPa, though a soft crystal's error per GPa can be many times that."}, "notes": ["The slopes leave out spin–orbit coupling, which can change them.", "The remaining notes are on the crystal's structure and ground state.", "r²SCAN puts Cu's and Ag's filled d levels too high, so such a compound's gap is typically 0.8 to 1.5 eV too narrow, and can close."], "values": {"gap_slope_with_pressure_meV_per_GPa": 35.6, "gap_slope_with_log_volume_eV": -3.16, "least_direct_gap_slope_with_log_volume_eV": -2.59, "hydrostatic_bulk_modulus_GPa": 88.9}, "structure": {"cell": {"a": 7.303, "b": 7.401, "c": 9.671, "alpha": 95.39, "beta": 93.33, "gamma": 119.51}, "sites": [["Ag", "2i", 0.0106, 0.3239, 0.1489], ["Ag", "2i", 0.2302, 0.2207, 0.4883], ["Te", "2i", -0.0041, 0.181, 0.8285], ["Te", "2i", 0.2247, 0.7145, 0.4985], ["Te", "2i", 0.4862, 0.6876, 0.8102], ["Te", "2i", 0.4892, 0.1921, 0.8135], ["O", "2i", 0.0592, 0.8013, 0.3625], ["O", "2i", 0.079, 0.4402, 0.3991], ["O", "2i", 0.2048, 0.1067, 0.7412], ["O", "2i", 0.2151, 0.5031, 0.8612], ["O", "2i", 0.2324, 0.1339, 0.235], ["O", "2i", 0.2297, 0.7325, 0.123], ["O", "2i", 0.3866, 0.8908, 0.7995], ["O", "2i", 0.3923, 0.1825, 0.9971], ["O", "2i", 0.3938, 0.5932, 0.6152], ["O", "2i", 0.4109, 0.5079, 0.1687], ["O", "2i", 0.4656, 0.8118, 0.3811]], "relaxed_in": "r²SCAN", "starting_structure": "a calculated one from the Materials Project"}, "ground_state": {"method": "r²SCAN", "program": "dft", "energy_above_hull_meV_per_atom": 0, "band_gap_eV": 1.86, "band_gap_with_spin_orbit_eV": 1.82, "magnetic_order": "none"}, "notes_on_the_results": {"notes": ["With 2% less and more volume (steps of 0.02 in ln V), and the shape and atoms relaxed, the pressure changes by +1.91 and −1.65 GPa, which is a bulk modulus of 88.9 GPa. Each 1% of volume changes a by 0.22%, b by 0.24% and c by 0.51%, and the angles too.", "The r²SCAN gap changes by +61 meV when squeezed and by −65 meV when stretched, so dE/d ln V is −3.16 eV and dE/dP is 35.6 meV per GPa.", "The least direct gap changes by +48 meV when squeezed and by −56 meV when stretched, so its dE/d ln V is −2.59 eV and its dE/dP is 29.2 meV per GPa."]}, "run_times": {"this_property": ["r²SCAN relaxation in a fixed cell, 11 runs (34 atoms, 100 k-points): from 64 s (6 steps) to 2.5 min (10 steps) on 16 vCPUs (AMD EPYC), summing to 19 min.", "r²SCAN single point with band energies, 3 runs (34 atoms, bands at 56 k-points): from 19 s to 30 s (both of those: 24 k-points) on 16 vCPUs (AMD EPYC), summing to 74 s.", "Together these used 5.4 vCPU-hours."]}}